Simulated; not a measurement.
{"formula": "ZnSc2S4", "space_group": "Fd-3m", "property": "point defect", "of": {"defect": "Yb on Sc's site"}, "method": {"name": "r²SCAN supercell at one k-point, searched from several starting structures in PBEsol, corrected for its size, and set against HSE06's band edges", "program": "VASP 6.6.1, with our DFT code for the band edges and the permittivity, and pydefect 0.10.1 for the correction", "known_error": "Levels of a 4f shell weren't checked against measurement, but in r²SCAN Eu's lay 1.1 and 2.9 eV nearer the valence band, in two crystals, than an empirical model of spectra puts them; formation energies were 0.5 eV off for Schottky and Frenkel pairs, nearly all in halides, and a like calculation of neutral oxygen vacancies was 0.8 eV off."}, "notes": ["Charges from +1 to −1 were calculated, in a supercell of 56 atoms whose images lie 10.5 Å apart. There, at one mean-value k-point, away from Γ, VASP relaxed eight defect structures with PBEsol, and then, with r²SCAN, the best at each charge that the defect held. A relaxation stops, often at its first step in the second functional, once it is predicted to gain under 4 meV more in the first or 8 meV in the second, and that gain is counted. One that runs out of steps may have up to 50 meV left. The size correction (after Kumagai and Oba) uses a static permittivity of 15.4.", "Only the nearest neighbours are listed, so longer bonds may be left out."], "caution": "Some of these results are doubtful; see the notes after them.", "values": {"stable_charges": null, "transition_levels": null, "formation_energy_with_fermi_level_at_valence_band_top_eV": null, "formation_energy_with_fermi_level_in_mid_gap_eV": null}, "structure": {"origin_choice": 2, "cell": {"a": 10.491}, "sites": [["Zn", "8a", 0.125, 0.125, 0.125], ["Sc", "16d", 0.5, 0.5, 0.5], ["S", "32e", 0.2545, 0.2545, 0.2545]], "relaxed_in": "r²SCAN", "starting_structure": "a calculated one from the Materials Project"}, "ground_state": {"method": "r²SCAN", "program": "our DFT code", "energy_above_hull_meV_per_atom": 3, "magnetic_order": "none"}, "notes_on_the_results": {"notes": ["The band edges are HSE06's, by our DFT code, 1.6 eV apart. Aligned by the mean electrostatic potential, HSE06's valence-band top lies 0.35 eV below r²SCAN's, and its conduction-band bottom 0.28 eV above r²SCAN's, whose gap is 0.94 eV with the supercell's settings. Unless it is said below, a deep level stays put while those edges move, so its depth changes by that edge's shift.", "The defect's levels aren't settled, since at a charge of +1, 0 and −1 a run didn't finish or didn't settle.", "The study goes on without counting those runs of the defect, so none of the numbers below is settled. That leaves no calculated state at a charge of +1 and −1, though one there may be stable. It may lie far lower, so any formation energy below may be far too high, and any charge beyond those that were calculated is a guess. The states that are counted give no level in the gap.", "At a charge of 0, with one unpaired electron and 78% of the atoms' spin on one Yb, it has 6 S at 2.65 Å, where Sc had 6 S at 2.58 Å.", "Formation energy, not settled: 0.42 eV with the Fermi level in mid-gap (0.42 eV at the valence-band top and 0.42 eV at the conduction-band bottom), under the conditions of growth that favour the defect most, with chemical potentials, counted from the elements at 0 K, of −5.28 eV for Yb and −5.49 eV for Sc, in equilibrium with elemental S, solid Sc₂S₃ from the Materials Project and solid Yb₂Sc₃S₇ (structure by analogy). These energies put the crystal 3 meV per atom above its competing phases of other formulas, which is within the functional's error, so it is taken as level with them, which narrows the chemical potentials' range or fixes them.", "At a charge of +1, 0 and −1 at least one starting structure didn't settle, or rearranged the whole cell, and is left out. Where Yb has a partly filled d or f shell, its levels are less sure, since r²SCAN misplaces such a shell. Spin–orbit coupling is left out, though it is strong in the f shell of Yb.", "The remaining notes are on the crystal's structure and ground state.", "Learned potentials relaxed some other structures of this formula and put them higher, and DFT didn't calculate them, so one may still be lower.", "At its size, the gap in r²SCAN is typically 20 to 40% too narrow, by our tests, and can be under half the real one."]}, "run_times": {"this_property": ["Our DFT code, r²SCAN single point (14 atoms, 3×3×3 k-mesh): 7 s on 4 vCPUs (AMD EPYC).", "Our DFT code, HSE06 single point (14 atoms, 4×4×4 k-mesh): 33 s on 16 vCPUs (AMD EPYC).", "Our DFT code, r²SCAN single point with band energies (14 atoms, 4×4×4 k-mesh, bands at 4 k-points): 10 s on 4 vCPUs (AMD EPYC).", "Our DFT code, r²SCAN DFPT Γ-point phonons, permittivity and Born charges with their ground state (14 atoms, 5×5×5 k-mesh, further k-points of its own for the field's response): 49 s on 16 vCPUs (AMD EPYC).", "pydefect, finite-size charge corrections, 3 runs: 2 s each on 4 vCPUs, summing to 6 s.", "Its runs, timed or not, include those on the perfect crystal, and any on an element, but not those behind its hull of competing phases."]}}